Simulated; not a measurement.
{"formula": "La4Bi2AsS", "space_group": "Imma", "property": "orbital make-up of the electronic states", "method": {"name": "r²SCAN+rVV10, with Löwdin's projections of the states", "program": "our DFT code", "known_error": "In our tests on 61 crystals, our DFT code and VASP agreed within 0.05 eV on a centre and 1 point on a share nine times in ten, but another choice of orbitals often changes a share by 10 to 60% of itself, and typically moves a centre by 0.1 eV, or by 0.3 for an early metal's d and 0.7 for a metal's p."}, "notes": ["Our DFT code projects the states on free atoms' orbitals, made orthogonal by Löwdin's method, and our own script averages over energy, so counts and shares are approximate.", "A shell's centre is the mean energy of the middle 80% of its filled states, over all its element's atoms, and its marks are the means around their 10% and 90% points. Its count includes its share of the bonds, so a formally empty shell has one too.", "Energies are from the Fermi level, and states are counted down to −12 eV, or −17 for La 5d, Bi 6s, Bi 6p, As 4s, As 4p and S 3p. A shell may have gaps between its marks, so its centre is a mean and needn't be a level. Weight in a distant band can pull a mark far out, and the centre too.", "Densities of states are of both spins, and are converged to about 5%, except beside narrow peaks and in dips. Those at the Fermi level are averaged over about 0.1 eV, so beside a steep edge they take in its tail.", "The rest of the states lies in shells that aren't named, such as most elements' outer s, or in no orbital, as between the atoms. Most metals' empty p shells aren't projected on, so their neighbours' counts and shares take in part of that weight.", "The d shell of La is wide enough to take in part of the neighbours' states, so its weight in the filled states and at the Fermi level can be too high.", "The f shell of La is empty in the free atom, so its count is mixed in from other states, and its weight in the filled states and at the Fermi level depends much on the projection.", "These states are calculated without spin–orbit coupling, which would split Bi 6p."], "values": {"filled_shells": {"La 5d": {"electrons_per_atom": 2.0, "centre_eV": null, "lower_mark_eV": null, "upper_mark_eV": -0.8}, "La 4f": {"electrons_per_atom": 0.2, "centre_eV": -1.84, "lower_mark_eV": -4.7, "upper_mark_eV": -0.4}, "Bi 6s": {"electrons_per_atom": 1.6, "centre_eV": -10.56, "lower_mark_eV": -10.8, "upper_mark_eV": -10.3}, "Bi 6p": {"electrons_per_atom": 3.6, "centre_eV": -2.02, "lower_mark_eV": -3.0, "upper_mark_eV": -1.2}, "As 4s": {"electrons_per_atom": 1.5, "centre_eV": -10.44, "lower_mark_eV": -10.8, "upper_mark_eV": -10.2}, "As 4p": {"electrons_per_atom": 3.8, "centre_eV": -2.56, "lower_mark_eV": -3.2, "upper_mark_eV": -1.6}, "S 3p": {"electrons_per_atom": 4.6, "centre_eV": -4.34, "lower_mark_eV": -4.6, "upper_mark_eV": -3.4}}, "states_at_the_fermi_level_per_eV_per_atom": 0.36, "mean_states_per_eV_per_atom_in_ranges_from_the_fermi_level": {"−1.5 to 0 eV": 0.33, "−0.3 to 0 eV": 0.26, "0 to 0.3 eV": 0.38, "0 to 1.5 eV": 0.76}, "shares_at_the_fermi_level_percent": {"La 5d": 72, "La 4f": 11, "Bi 6p": 7, "As 4p": 3, "S 3p": 1, "the rest": 5}, "states_at_the_fermi_level_per_eV_per_atom_of_its_element": {"La 5d": 0.52, "La 4f": 0.082, "Bi 6s": 0.001, "Bi 6p": 0.11, "As 4s": 0.003, "As 4p": 0.074, "S 3p": 0.041}}, "structure": {"cell": {"a": 8.919, "b": 8.984, "c": 12.64}, "sites": [["La", "8h", 0, 0.0142, 0.7429], ["La", "8i", 0.2359, 0.25, 0.5072], ["Bi", "4a", 0, 0, 0], ["Bi", "4c", 0.25, 0.25, 0.25], ["As", "4d", 0.25, 0.25, 0.75], ["S", "4b", 0, 0, 0.5]], "relaxed_in": "r²SCAN+rVV10", "starting_structure": "a calculated one from the Alexandria database"}, "ground_state": {"method": "r²SCAN+rVV10", "program": "our DFT code", "energy_above_hull_meV_per_atom": 48, "magnetic_order": "none"}, "notes_on_the_results": {"notes": ["Part of La 5d lies far down, among the s bands, which pull its lower mark down to −8.1 eV, and can pull its centre too, which comes out at −2.67 eV, so neither is given as a value.", "Within 1.5 eV of the Fermi level the density of states, per eV and atom and averaged over about 0.1 eV, is highest (1.63) at the upper end of that range. Within 1.5 eV of the Fermi level it is lowest (0.063) at −0.70 eV."]}, "run_times": {"this_property": ["Our DFT code, r²SCAN+rVV10 single point with density of states (16 atoms, 5×5×5 k-mesh, 9×9×9 k-mesh for the density of states): 2.3 min on 16 vCPUs (Intel Xeon)."]}}